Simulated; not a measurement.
{"formula": "VCl5", "space_group": "P-1", "property": "spin–orbit splittings at the band edges", "method": {"name": "r²SCAN with spin–orbit coupling", "program": "dft", "known_error": "In our tests on 11 semiconductors with no atom heavier than tellurium, r²SCAN's split-off energies were typically 5% under the measured ones (in Carrier and Wei, arXiv:cond-mat/0403409), while its gaps are usually too narrow, and its spin splittings have had only one test against measurement (Sakano et al., arXiv:1205.3005)."}, "notes": ["The bands, and so the gap, were made self-consistent with spin–orbit coupling, with no atom moved.", "The crystal has an inversion, which with time reversal keeps every level twofold, so no band's spins are split.", "Coordinates of k are in the reciprocal axes of the conventional cell."], "caution": "The crystal's structure or ground state is in some doubt; see the notes after the results.", "values": {"r²SCAN_gap_without_the_coupling_eV": 1.16, "r²SCAN_gap_with_the_coupling_eV": 1.15, "valence_top_at": "near k = (0.17, −0.15, 0.04)", "conduction_bottom_at": "near k = (0.38, 0.17, −0.42)", "valence_spin_splitting_meV": 0, "valence_spin_splitting_coefficient_α_eV_Å": 0, "conduction_spin_splitting_meV": 0, "conduction_spin_splitting_coefficient_α_eV_Å": 0}, "structure": {"cell": {"a": 5.955, "b": 6.464, "c": 8.776, "alpha": 108.9, "beta": 90.97, "gamma": 116.07}, "sites": [["V", "2i", 0.1074, 0.2239, 0.224], ["Cl", "2i", 0.0738, 0.8161, 0.5698], ["Cl", "2i", 0.1192, 0.6221, 0.8503], ["Cl", "2i", 0.2409, 0.1839, 0.956], ["Cl", "2i", 0.3043, 0.0117, 0.2485], ["Cl", "2i", 0.4436, 0.5756, 0.3306]], "relaxed_in": "r²SCAN+rVV10", "starting_structure": "a calculated one from the Materials Project"}, "ground_state": {"method": "r²SCAN+rVV10", "program": "dft", "energy_above_hull_meV_per_atom": 0, "magnetic_order": "none"}, "notes_on_the_results": {"notes": ["Without the coupling, neither edge is a threefold level that lies clear of the other bands, so no split-off energy is given.", "The remaining notes are on the crystal's structure and ground state.", "In our tests on crystals of molecules, so narrow a gap in r²SCAN+rVV10 was typically 25 to 40% narrower than HSE06's."]}, "run_times": {"this_property": ["r²SCAN single point (12 atoms, 48 k-points): 11 s on 4 vCPUs (AMD EPYC).", "r²SCAN single point (12 atoms, 160 k-points): 9 s on 16 vCPUs (AMD EPYC).", "r²SCAN single point with band energies, 2 runs (12 atoms, 48 k-points): 8 s (bands at 52 k-points) and 9 s (bands at 146 k-points) on 16 vCPUs (AMD EPYC).", "r²SCAN single point with band energies (12 atoms, 48 k-points, bands at 15 k-points): 14 s on 4 vCPUs (AMD EPYC).", "r²SCAN+SOC single point with band energies (12 atoms, 48 k-points, with a search for the band edges over many further k-points): 12 s on 16 vCPUs (AMD EPYC).", "Together these used 12 vCPU-minutes."]}}